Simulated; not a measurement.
{"formula": "SrRuO3", "space_group": "C2/c", "property": "lattice thermal conductivity", "of": {"temperature_K": 300}, "method": {"name": "harmonic phonons by finite displacements in r²SCAN", "program": "Our DFT code for the forces and phonopy 4.13 for the interpolation, with our own scripts for the force constants and sums", "known_error": "In our tests of r²SCAN, 11 of 136 crystals with a measured structure had an imaginary mode, and in 7 crystals whose lowest mode was at 20i to 73i cm⁻¹, VASP's lay within 9 cm⁻¹ of it."}, "notes": ["The electrons are smeared by 0.15 eV, which weakens any anomaly that comes from the Fermi surface.", "The k-points can move a metal's low modes far: in our tests a denser mesh raised one by half in one metal, and made a large imaginary one real in another.", "The spectrum is that of this magnetic state, and weak moments that the real metal lacks could hide an instability.", "Wavevectors q are in the reciprocal axes of the conventional cell.", "The remaining notes are on the crystal's structure and ground state.", "Without a U, r²SCAN can turn an insulating oxide or halide with moments into a metal.", "r²SCAN can give a metal moments that are too large, or that the real one lacks, and can choose the wrong order."], "caution": "Some of these results are doubtful; see the notes after them.", "values": {"conductivity_W_per_m_K": null}, "structure": {"cell": {"a": 10.665, "b": 10.001, "c": 5.238, "beta": 94.34}, "sites": [["Sr", "8f", 0.207, 0.1099, 0.294], ["Ru", "4e", 0, 0.4297, 0.25], ["Ru", "4e", 0, 0.7496, 0.25], ["O", "8f", 0.0962, 0.2943, 0.4502], ["O", "8f", 0.0999, 0.418, 0.9301], ["O", "8f", 0.1277, 0.1229, 0.8416]], "relaxed_in": "r²SCAN", "starting_structure": "a calculated one from the Alexandria database"}, "ground_state": {"method": "r²SCAN", "program": "our DFT code", "energy_above_hull_meV_per_atom": 134, "magnetic_order": "ferrimagnetic", "kind_of_order_is_decided_in_this_method": false}, "notes_on_the_results": {"notes": ["No conductivity was calculated, since the Boltzmann equation needs every phonon to be real.", "There are imaginary modes at 4 of the 6 wavevectors that were calculated. The lowest calculated mode is 38i cm⁻¹ at q = (1/2, 1/2, 1/2). It has 71% of its kinetic energy on Sr and 24% on O. O moves furthest. So in r²SCAN the crystal would distort at 0 K, but that functional can invent such a mode in a magnetic metal. In our test it gave a stable ferromagnet (hcp Co) a mode of about 250i cm⁻¹ in two codes, where PBEsol has a real one at 266 cm⁻¹.", "The remaining notes are on the crystal's structure and ground state.", "The crystal lies 134 meV per atom above another structure of this formula, one from the Materials Project in space group Pnma.", "The magnetic order is undecided, since the lowest states are too close to rank with confidence.", "Against the structure on which the magnetic orders were first compared, the lowest one's relaxation strains the crystal by up to 1.4% and shifts atoms by up to 0.12 Å.", "The ground state leaves out spin–orbit coupling, which is strong on Ru, and can change or remove the moments, and with them the order and any gap."]}, "run_times": {"this_property": ["Our DFT code, r²SCAN single point, 216 runs (spin-polarised): from 29 s (20 atoms, 192 k-points) to 10 min (40 atoms, 192 k-points) on 16 vCPUs, summing to 11 h.", "phonopy, phonon spectrum and thermal properties from given force constants (20 atoms): 2 s on 4 vCPUs (AMD EPYC).", "phonopy, phonon density of states from given force constants (20 atoms): 2 s on 4 vCPUs (AMD EPYC).", "Together these used 175 vCPU-hours."]}}